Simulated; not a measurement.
{"what": "Decomposition of TaF3 in the gas", "formula": "TaF3", "about": "The first step by which one uncharged molecule falls into two, in the gas, which competes with atomic layer deposition. Routes of several steps, chains of radicals, reactions between molecules and those on surfaces weren't searched, and any of them can be far faster. The molecule is a precursor, a co-reactant or a possible by-product of a cycle that deposits a conductor, and may never have been made. Formulas show which atoms are joined, and no multiple bonds.", "method": {"program": "The DFT code, in Gaussian basis sets, with all electrons and scalar relativity (X2C), but for the values that are marked as in plane waves.", "search": "The learned potential OrbMol-v2 searched each species' shapes, conformers and spins. It also ranked the breaking of every bond outside a ring, and the usual eliminations, in which an atom or group moves through a ring of up to six to another that then leaves. It sought the saddles of up to six with low products. DFT followed the loss of each ligand from a metal, and what the potential found likeliest of the rest. Retro-ene steps, those that break two bonds of a ring, and most within one alkyl group weren't searched.", "structures": "The lowest few forms of each low spin, and the saddles, were relaxed in PBE0-D3(BJ), which also gave the harmonic vibrations. That used x2c-TZVPPall on C and H, and the energies' basis on other atoms.", "energies": "Single points on those structures, each with a search for lower electronic states, in x2c-TZVPPall (quadruple zeta from K on) with added diffuse functions, and with no counterpoise correction. Open shells are unrestricted, and so is a singlet where that lowers it. Each species has the spin that is lowest in ωB97M-V, which is the main method, and a saddle has the molecule's. ωB97M(2) is a double hybrid, which can fail badly for a partly filled d shell.", "CCSD(T)": "On restricted Hartree–Fock orbitals, in x2c-TZVPPall, plus MP2's change on going to x2c-QZVPPall with added diffuse functions. Hf to Hg instead have cc-pwCVTZ-PP and cc-pwCVQZ-PP, with core potentials. The valence is correlated, with any shells just under it. It isn't extrapolated to a complete basis.", "plane_waves": "Four functionals that are used on metals' surfaces are shown for comparison, and enter no rate. They are PAW single points on the same structures and spins, with 10 Å or more between periodic images, and cutoffs centred on 510 or 570 eV. RPBE has no dispersion, and optB88-vdW is close kin to rev-vdW-DF2, so their agreement shows little.", "thermal_terms": "An ideal gas of rigid rotors with unscaled harmonic vibrations, in one conformer. The entropy of modes under about 100 cm⁻¹ is damped by Grimme's formula. All the methods share these terms, and the spin–orbit shift.", "charges_and_bond_orders": "Intrinsic charges come from the DFT code's own form of intrinsic atomic orbitals, and bond orders are Wiberg–Mayer indices in similar orbitals.", "rates": "A channel with a saddle has transition-state theory's rate, with no tunnelling. One without is a rough ceiling, as no path was calculated: the equilibrium constant, times the rate at which its products would rejoin at every collision of hard spheres 5 Å across. That ceiling and kT/h cap every channel. A barrier to rejoining, a change of spin or the need to line up can make the real rate lower by powers of ten. Each is then slowed to 100 Pa of N2 by Lindemann and Hinshelwood's formula, with strong collisions and harmonic states. They're forward rates alone, and an error of 10 kJ/mol changes one 8-fold at 300 °C. The shared entropies' error can be tenfold too, and isn't in the spread."}, "check_against_measurements": "On 30 measured transition metals' bond enthalpies (nearly all to F, Cl or methyl, and none of them to Zr or Hf), ωB97M-V is off by a mean of 18 kJ/mol (4.8%), and passes the marks that were set beforehand. Against 5 measured rates of silanes' and aluminium alkyls' eliminations at high pressure, the rates were off by a mean factor of 18.1 in ωB97M-V, 19.8 in PBE0-D3(BJ) and 86.0 in r²SCAN-D4. As free-energy barriers, in ωB97M-V, 8 differences between them of over 0.2 eV (0.68 on average) were 29% off, and 100% had the right sign. So ωB97M-V missed our pass mark (tenfold, with differences under 50% off and 85% right in sign). No transition metal's rate was checked, nor the slowing at low pressure.", "searched": {"starts_of_the_molecule": 42, "channels_ranked_by_the_learned_potential": 2, "saddles_sought": 0, "saddles_that_it_found": 0}, "doubts": ["Some of these results are doubtful; see the notes after them."], "channels": [{"reaction": "TaF3 → TaF2 + F", "how": "a ligand leaves the metal", "products_less_the_molecule": {"enthalpy_at_298_K_kJ_per_mol": {"ωB97M-V": 636.5, "PBE0-D3(BJ)": 601.9, "r²SCAN-D4": 618.6, "ωB97M(2)": 628.1, "CCSD(T)": 635.4}, "agreement": "They agree on its sign, and span 35 kJ/mol, or 5% of ωB97M-V's.", "the_same_in_plane_waves": {"rev-vdW-DF2": 664.0, "r²SCAN+rVV10": 622.9, "optB88-vdW": 655.6, "RPBE": 615.1}, "spin–orbit_shift_within_those_kJ_per_mol (self-consistent two-component PBE0's)": -0.3, "PBE0-D3(BJ)_entropy_at_298_K_and_1_bar_J_per_mol_K": 146}, "spin": "Reaching the products' lowest spins needs a change of spin, whose crossing wasn't calculated.", "ceiling_on_the_forward_rate_at_300_°C": {"log10_per_s_in_100_Pa_of_N2": {"ωB97M-V": -43.4, "PBE0-D3(BJ)": -40.3, "r²SCAN-D4": -41.8, "ωB97M(2)": -42.6, "CCSD(T)": -43.3}, "in_ωB97M-V": {"at_high_pressure": {"log10_per_s": -40.6, "Arrhenius_energy_kJ_per_mol": 632, "log10_of_the_prefactor_per_s": 17.0}, "log10_of_the_share_of_10_Pa_of_this_reactant_that_this_step_alone_would_split_at_equilibrium": -23.3}}}], "these_channels_together": {"conditions": "10 Pa of the vapour in 100 Pa of N2. In ωB97M-V at 300 °C the fastest is TaF3 → TaF2 + F, which has only a ceiling. It's for single molecules, with no oligomer counted.", "fastest_of_them_at_300_°C": "the same in every method", "log10_of_the_ceiling_on_the_forward_rate_per_s": {"100 °C": {"ωB97M-V": -73.7, "PBE0-D3(BJ)": -69.0, "r²SCAN-D4": -71.3, "ωB97M(2)": -72.6, "CCSD(T)": -73.6}, "200 °C": {"ωB97M-V": -55.3, "PBE0-D3(BJ)": -51.6, "r²SCAN-D4": -53.4, "ωB97M(2)": -54.4, "CCSD(T)": -55.2}, "300 °C": {"ωB97M-V": -43.4, "PBE0-D3(BJ)": -40.3, "r²SCAN-D4": -41.8, "ωB97M(2)": -42.6, "CCSD(T)": -43.3}, "400 °C": {"ωB97M-V": -35.0, "PBE0-D3(BJ)": -32.5, "r²SCAN-D4": -33.7, "ωB97M(2)": -34.4, "CCSD(T)": -35.0}}, "spread_across_methods_in_powers_of_ten": {"100 °C": 4.7, "200 °C": 3.7, "300 °C": 3.0, "400 °C": 2.6}, "°C_at_which_the_ceiling_on_the_forward_rate_reaches_0.01_per_s": {"ωB97M-V": "over 800", "PBE0-D3(BJ)": "over 800", "r²SCAN-D4": "over 800", "ωB97M(2)": "over 800", "CCSD(T)": "over 800"}, "°C_at_which_TaF3 → TaF2 + F_alone_would_split_1%_of_10_Pa_of_its_reactant_at_equilibrium": {"ωB97M-V": "over 800", "PBE0-D3(BJ)": "over 800", "r²SCAN-D4": "over 800", "ωB97M(2)": "over 800", "CCSD(T)": "over 800"}}, "species": [{"species": "TaF3", "spin_in_ωB97M-V": "singlet", "spins_relaxed_in_DFT": ["singlet", "triplet"], "other_low_spins'_electronic_energies_over_it_kJ_per_mol": {"triplet": {"ωB97M-V": 56.2, "PBE0-D3(BJ)": 36.5, "r²SCAN-D4": 34.1, "ωB97M(2)": 55.6}}, "in_PBE0-D3(BJ)": {"ligands": [{"ligand": "F", "count": 3, "distances_Å": {"Ta–F": [1.828]}, "summed_bond_order": 0.94, "intrinsic_charge_e": -0.43}], "centre's_charge_e": {"intrinsic": 1.3, "Bader": 2.03}, "dipole_moment_D": 0.0, "highest_filled_level_eV": -5.94, "orbital_gap_eV": 3.76, "zero_point_energy_kJ_per_mol": 16.0, "entropy_at_298_K_J_per_mol_K": 306, "atoms_Å": "Ta 0.000 0.000 0.000; F 0.687 1.278 1.112; F -1.775 0.024 -0.434; F 1.089 -1.302 -0.678"}}, {"species": "TaF2", "spin_in_ωB97M-V": "quartet", "spins_relaxed_in_DFT": ["doublet", "quartet"], "other_low_spins'_electronic_energies_over_it_kJ_per_mol": {"broken-symmetry doublet": {"ωB97M-V": 0.4, "PBE0-D3(BJ)": 24.3, "r²SCAN-D4": 12.3, "ωB97M(2)": 17.1}}, "in_PBE0-D3(BJ)": {"ligands": [{"ligand": "F", "count": 2, "distances_Å": {"Ta–F": [1.874]}, "summed_bond_order": 0.84, "intrinsic_charge_e": -0.5}], "centre's_charge_e": {"intrinsic": 1.0, "Bader": 1.45}, "atoms_Å": "Ta 0.000 0.000 0.000; F 0.244 1.569 0.995; F -0.254 -1.568 -0.994"}}, {"species": "F", "spin_in_ωB97M-V": "doublet"}], "relaxed_again_in_plane_waves": {"method": "From the same search, relaxed in rev-vdW-DF2 with the spin held, and with vibrations by finite differences. Its entropy is harmonic, at 1 bar, with softer modes raised to 50 cm⁻¹.", "species": [{"species": "TaF3", "in_rev-vdW-DF2": {"spin": "singlet", "entropy_at_298_K_J_per_mol_K": 307, "wavenumbers_cm⁻¹_(imaginary_as_negative)": "145 161 161 710 710 710"}, "other_low_spins'_electronic_energies_over_it_kJ_per_mol": {"triplet": {"rev-vdW-DF2": 56.8, "r²SCAN+rVV10": 35.7, "optB88-vdW": 54.7, "RPBE": 43.9}}, "the_singlet_was_relaxed_as_a_closed_shell_and_its_energy_has_opposed_spins_in": ["r²SCAN+rVV10"]}]}, "notes_on_the_results": {"doubts": ["The fastest channel, TaF3 → TaF2 + F, needs a change of spin, so its real rate may be lower by many powers of ten.", "In ωB97M-V the broken-symmetry doublet of TaF2 is only 0 kJ/mol higher, which is too little to be sure of its spin."]}, "run_times": ["search over shapes, conformers and spins, with the learned potential OrbMol-v2, 2 runs (3 to 4 atoms): 11 to 21 s each on 4 vCPUs (AMD EPYC, Intel Xeon).", "rev-vdW-DF2 relaxations and vibrations in plane waves, in the DFT code (4 atoms): 1,841 s on 8 vCPUs (AMD EPYC).", "single points in four functionals in plane waves, in the DFT code, 7 runs (1 to 4 atoms): 52 to 563 s each on 8 vCPUs (AMD EPYC, Intel Xeon).", "PBE0-D3(BJ) relaxations and vibrations, in the DFT code, 3 runs (1 to 4 atoms): 5 to 1,524 s each on 4 vCPUs (AMD EPYC).", "single points in four functionals, with PBE0's charges and bond orders, in the DFT code, 5 runs (1 to 4 atoms): 7 to 357 s each on 4 vCPUs (AMD EPYC).", "survey of the ways to fall apart, with the learned potential OrbMol-v2 (4 atoms): 17 s on 4 vCPUs (AMD EPYC).", "PBE0 single points without and with spin–orbit coupling, in the DFT code, 3 runs (2 to 4 atoms): 4 to 35 s each on 4 vCPUs (AMD EPYC).", "CCSD(T) in a triple-zeta basis, and MP2 in a quadruple-zeta one, in the DFT code, 2 runs (3 to 4 atoms): 25 to 49 s each on 8 vCPUs (AMD EPYC).", "CCSD(T) in a triple-zeta basis, and MP2 in a quadruple-zeta one, in the DFT code (1 atoms): 4 s on 4 vCPUs (AMD EPYC)."]}